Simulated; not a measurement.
{"series": "Core levels after adsorption of the compounds MCl4 on amorphous SiO₂ with 4.1 Si–CH₃ per nm²", "what_changes": "the central atom M", "about": "These values are gathered from the members' own records, and the series may have further members that aren't given here. A pair of members is compared in the methods that have both. The methods disagree on it if two put it in opposite orders, each by more than any stated margin, and it's otherwise too close to tell if one is within that margin. Signs are counted likewise. A percentage is null where the mean size is within the margin. Agreement between methods doesn't show that they're right.", "quantities": [{"quantity": "shift of the named atom's line from the free molecule's, in eV", "methods_and_checks": ["Plane-wave PAW DFT in VASP 6.6.1, as the difference of total energies with and without a core hole, corrected on a surface for the hole's periodic images. Each functional takes the same structure, which r²SCAN+rVV10 in our DFT code relaxed, mostly from a learned potential's proposal. Each element's binding energies are tied to one measured line, so the functionals' agreement on their size shows little, and it's their changes between members that test them. The runs have a frozen core, and on our test molecules r²SCAN's 2p shifts of Al, Si, P and S were on average 6 to 7% larger than all-electron PySCF's, by up to 0.6 eV, and some metals' were off by as large a share or more. A small shift whose initial- and final-state parts nearly cancel can be off by a larger one. A member with unlike atoms of an element gives the sort that its note names. Unless the quantity names an element, that atom can be of another element from one member to the next, as the one that binds comes first. Outside metals each face has its own zero, its vacuum level, so a change of binding energy between faces includes that of their potentials, and spectra wouldn't show it as it stands. Members can differ in their site and coverage, and their own records have the known errors."], "members": [{"member": "ZrCl4", "note": "3d5/2 of Zr in ZrCl4, bonded to 4 Cl, and to 2 O of the surface; counted from free ZrCl4's Zr bonded to 4 Cl; its sort is unchecked against measurements", "r²SCAN": -1.96, "HSE06": -1.94, "PBEsol": -2.02}, {"member": "HfCl4", "note": "4f7/2 of Hf in HfCl4, bonded to 4 Cl, and to 2 O of the surface; counted from free HfCl4's Hf bonded to 4 Cl; its sort is unchecked against measurements", "r²SCAN": -2.06, "HSE06": -2.05, "PBEsol": -2.12}], "agreement": {"margin": 0.1, "all methods": {"on_each_member's_sign": {"agree": 2, "disagree": 0}, "on_each_pair's_order": {"agree": 0, "disagree": 0, "too_close_to_tell": 1}}, "HSE06 against r²SCAN": {"on_each_member's_sign": {"agree": 2, "disagree": 0}, "on_each_pair's_order": {"agree": 0, "disagree": 0, "too_close_to_tell": 1}, "mean_difference": 0.015, "mean_absolute_difference_as_percent_of_the_mean_size": 0.7, "mean_absolute_difference_in_changes_between_members_as_percent_of_their_mean_size": 10.0}, "PBEsol against r²SCAN": {"on_each_member's_sign": {"agree": 2, "disagree": 0}, "on_each_pair's_order": {"agree": 0, "disagree": 0, "too_close_to_tell": 1}, "mean_difference": -0.06, "mean_absolute_difference_as_percent_of_the_mean_size": 3.0, "mean_absolute_difference_in_changes_between_members_as_percent_of_their_mean_size": 0.0}}}, {"quantity": "Cl 2p3/2 binding energy from the clean face's vacuum level, in eV", "methods_and_checks": ["Plane-wave PAW DFT in VASP 6.6.1, as the difference of total energies with and without a core hole, corrected on a surface for the hole's periodic images. Each functional takes the same structure, which r²SCAN+rVV10 in our DFT code relaxed, mostly from a learned potential's proposal. Each element's binding energies are tied to one measured line, so the functionals' agreement on their size shows little, and it's their changes between members that test them. The runs have a frozen core, and on our test molecules r²SCAN's 2p shifts of Al, Si, P and S were on average 6 to 7% larger than all-electron PySCF's, by up to 0.6 eV, and some metals' were off by as large a share or more. A small shift whose initial- and final-state parts nearly cancel can be off by a larger one. A member with unlike atoms of an element gives the sort that its note names. Unless the quantity names an element, that atom can be of another element from one member to the next, as the one that binds comes first. Outside metals each face has its own zero, its vacuum level, so a change of binding energy between faces includes that of their potentials, and spectra wouldn't show it as it stands. Members can differ in their site and coverage, and their own records have the known errors."], "members": [{"member": "ZrCl4", "note": "2p3/2 of Cl in ZrCl4, bonded to Zr; the mean of 2 at 203.19 and 2 at 203.66 in r²SCAN; its sort is unchecked against measurements", "r²SCAN": 203.42, "HSE06": 203.43, "PBEsol": 203.43}, {"member": "HfCl4", "note": "2p3/2 of Cl in HfCl4, bonded to Hf; the mean of 2 at 203.19 and 2 at 203.67 in r²SCAN; its sort is unchecked against measurements", "r²SCAN": 203.43, "HSE06": 203.43, "PBEsol": 203.44}], "agreement": {"margin": 0.1, "all methods": {"on_each_member's_sign": {"agree": 2, "disagree": 0}, "on_each_pair's_order": {"agree": 0, "disagree": 0, "too_close_to_tell": 1}}, "HSE06 against r²SCAN": {"on_each_member's_sign": {"agree": 2, "disagree": 0}, "on_each_pair's_order": {"agree": 0, "disagree": 0, "too_close_to_tell": 1}, "mean_difference": 0.005, "mean_absolute_difference_as_percent_of_the_mean_size": 0.0, "mean_absolute_difference_in_changes_between_members_as_percent_of_their_mean_size": null}, "PBEsol against r²SCAN": {"on_each_member's_sign": {"agree": 2, "disagree": 0}, "on_each_pair's_order": {"agree": 0, "disagree": 0, "too_close_to_tell": 1}, "mean_difference": 0.01, "mean_absolute_difference_as_percent_of_the_mean_size": 0.0, "mean_absolute_difference_in_changes_between_members_as_percent_of_their_mean_size": null}}}, {"quantity": "shift from the substrate's own line, of a surface atom that the species has changed, in eV", "methods_and_checks": ["Plane-wave PAW DFT in VASP 6.6.1, as the difference of total energies with and without a core hole, corrected on a surface for the hole's periodic images. Each functional takes the same structure, which r²SCAN+rVV10 in our DFT code relaxed, mostly from a learned potential's proposal. Each element's binding energies are tied to one measured line, so the functionals' agreement on their size shows little, and it's their changes between members that test them. The runs have a frozen core, and on our test molecules r²SCAN's 2p shifts of Al, Si, P and S were on average 6 to 7% larger than all-electron PySCF's, by up to 0.6 eV, and some metals' were off by as large a share or more. A small shift whose initial- and final-state parts nearly cancel can be off by a larger one. A member with unlike atoms of an element gives the sort that its note names. Unless the quantity names an element, that atom can be of another element from one member to the next, as the one that binds comes first. Outside metals each face has its own zero, its vacuum level, so a change of binding energy between faces includes that of their potentials, and spectra wouldn't show it as it stands. Members can differ in their site and coverage, and their own records have the known errors."], "members": [{"member": "ZrCl4", "note": "1s of surface O bonded to 2 Si, and to Zr of the species; its sort is unchecked against measurements", "r²SCAN": 0.43, "HSE06": 0.49, "PBEsol": 0.42}, {"member": "HfCl4", "note": "1s of surface O bonded to 2 Si, and to Hf of the species; its sort is unchecked against measurements", "r²SCAN": 0.49, "HSE06": 0.54, "PBEsol": 0.48}], "agreement": {"margin": 0.1, "all methods": {"on_each_member's_sign": {"agree": 2, "disagree": 0}, "on_each_pair's_order": {"agree": 0, "disagree": 0, "too_close_to_tell": 1}}, "HSE06 against r²SCAN": {"on_each_member's_sign": {"agree": 2, "disagree": 0}, "on_each_pair's_order": {"agree": 0, "disagree": 0, "too_close_to_tell": 1}, "mean_difference": 0.055, "mean_absolute_difference_as_percent_of_the_mean_size": 12.0, "mean_absolute_difference_in_changes_between_members_as_percent_of_their_mean_size": null}, "PBEsol against r²SCAN": {"on_each_member's_sign": {"agree": 2, "disagree": 0}, "on_each_pair's_order": {"agree": 0, "disagree": 0, "too_close_to_tell": 1}, "mean_difference": -0.01, "mean_absolute_difference_as_percent_of_the_mean_size": 2.2, "mean_absolute_difference_in_changes_between_members_as_percent_of_their_mean_size": null}}}]}